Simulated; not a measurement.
{"formula": "NbAsO4", "space_group": "P-1", "property": "spin–orbit splittings at the band edges", "method": {"name": "r²SCAN with spin–orbit coupling", "program": "dft", "known_error": "In our tests on 11 semiconductors with no atom heavier than tellurium, r²SCAN's split-off energies were typically 5% under the measured ones (in Carrier and Wei, arXiv:cond-mat/0403409), while its gaps are usually too narrow, and its spin splittings have had only one test against measurement (Sakano et al., arXiv:1205.3005)."}, "notes": ["The bands, and so the gap, were made self-consistent with spin–orbit coupling, with no atom moved.", "The crystal has an inversion, which with time reversal keeps every level twofold, so no band's spins are split.", "Coordinates of k are in the reciprocal axes of the conventional cell.", "The remaining notes are on the crystal's structure and ground state.", "The gap in r²SCAN+rVV10 is typically 20 to 30% too narrow, by our tests."], "caution": "The crystal's structure or ground state is in some doubt; see the notes after the results.", "structure": {"cell": {"a": 5.117, "b": 5.119, "c": 6.746, "alpha": 103.34, "beta": 101.06, "gamma": 102.23}, "sites": [["Nb", "2i", 0.1592, 0.2948, 0.435], ["As", "2i", 0.4726, 0.7996, 0.1759], ["O", "2i", 0.0974, 0.5318, 0.6898], ["O", "2i", 0.2003, 0.0206, 0.6316], ["O", "2i", 0.2737, 0.0304, 0.2296], ["O", "2i", 0.43, 0.6036, 0.3658]], "relaxed_in": "r²SCAN+rVV10", "starting_structure": "a calculated one from the Alexandria database"}, "values": {"r²SCAN_gap_without_the_coupling_eV": 2.97, "r²SCAN_gap_with_the_coupling_eV": 2.96, "valence_top_at": "near k = (−0.27, 0.01, 0.23)", "conduction_bottom_at": "near k = (−0.44, 0.5, 0.35)", "valence_spin_splitting_meV": 0, "valence_spin_splitting_coefficient_α_eV_Å": 0, "conduction_spin_splitting_meV": 0, "conduction_spin_splitting_coefficient_α_eV_Å": 0}, "ground_state": {"method": "r²SCAN+rVV10", "program": "dft", "energy_above_hull_meV_per_atom": 40, "magnetic_order": "none"}, "notes_on_the_results": {"notes": ["Without the coupling, neither edge is a threefold level that lies clear of the other bands, so no split-off energy is given.", "The remaining notes are on the crystal's structure and ground state.", "Another structure of this formula, one built by analogy with a form of BiNbO₄, in space group P-1 too but with its atoms arranged differently, lies 18 meV per atom below the crystal."]}, "run_times": {"this_property": ["r²SCAN single point (12 atoms, 72 k-points): 12 s on 4 vCPUs (Intel Xeon).", "r²SCAN single point (12 atoms, 280 k-points): 8 s on 16 vCPUs (AMD EPYC).", "r²SCAN single point with band energies, 2 runs (12 atoms, 72 k-points): 5 s (bands at 82 k-points) and 8 s (bands at 216 k-points) on 16 vCPUs (AMD EPYC).", "r²SCAN single point with band energies (12 atoms, 72 k-points, bands at 45 k-points): 19 s on 4 vCPUs (Intel Xeon).", "r²SCAN+SOC single point with band energies (12 atoms, 72 k-points, with a search for the band edges over many further k-points): 22 s on 16 vCPUs (Intel Xeon).", "Together these used 14 vCPU-minutes."]}}